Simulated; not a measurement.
{"formula": "V2FeCoIr2Al2", "space_group": "P-4m2", "property": "electric field gradients and quadrupole couplings", "method": {"name": "r²SCAN", "program": "dft", "known_error": "These runs use the DFT code's usual PAW data, as the ground state did."}, "notes": ["The gradients are for atoms at rest. Vzz is the tensor's principal value of largest size. A coupling is the size of eQVzz/h, for the isotope's tabulated quadrupole moment Q (Stone, IAEA, INDC(NDS)-0833, 2021). A site's number counts its element's sites in the structure's order.", "Spin–orbit coupling is left out, which can move the gradients at and beside Ir. In our tests it moved some heavy elements' by next to nothing, and Bi's in Bi₂Se₃ by over half.", "The gradients are those of the magnetic state, whose order, uneven filling of the orbitals or slight distortion can give a site a gradient or an asymmetry that the structure's symmetry forbids. Where it makes a site's atoms differ, the largest is given. An NQR line leaves out the hyperfine field of that order, which would split it.", "The remaining notes are on the crystal's structure and ground state.", "r²SCAN puts the magnetic metals Cr, Fe and Co too low in energy beside many of their compounds, so one that has been made can seem unstable, most of all where that element is among its competing phases.", "r²SCAN can give a metal moments that are too large, or that the real one lacks, and can choose the wrong order."], "caution": "Some of these results are doubtful; see the notes after them.", "values": {"sites": {"V": {"Vzz_1e21_V_per_m2": 0.59, "asymmetry": 0.1, "isotope": "51V", "quadrupole_coupling_size_MHz": 0.744, "highest_NQR_line_MHz": 0.159}, "Fe": {"Vzz_1e21_V_per_m2": -2.02, "asymmetry": 0.0}, "Co": {"Vzz_1e21_V_per_m2": -0.02}, "Ir1": {"Vzz_1e21_V_per_m2": -1.35, "asymmetry": 0.0, "Vzz_axis": "along c", "isotope": "191Ir", "quadrupole_coupling_size_MHz": 26.6, "highest_NQR_line_MHz": 13.3}, "Ir2": {"Vzz_1e21_V_per_m2": 0.17, "asymmetry": 0.0, "Vzz_axis": "along c", "isotope": "191Ir", "quadrupole_coupling_size_MHz": 3.32, "highest_NQR_line_MHz": 1.66}, "Al": {"Vzz_1e21_V_per_m2": -0.31, "asymmetry": 0.86, "isotope": "27Al", "quadrupole_coupling_size_MHz": 1.11, "highest_NQR_line_MHz": 0.301}}}, "structure": {"cell": {"a": 4.189, "c": 5.932}, "sites": [["V", "2g", 0, 0.5, 0.2444], ["Fe", "1a", 0, 0, 0], ["Co", "1c", 0.5, 0.5, 0.5], ["Ir", "1b", 0.5, 0.5, 0], ["Ir", "1d", 0, 0, 0.5], ["Al", "2g", 0, 0.5, 0.7449]], "relaxed_in": "r²SCAN", "starting_structure": "a calculated one from the Open Quantum Materials Database"}, "ground_state": {"method": "r²SCAN", "program": "dft", "energy_above_hull_meV_per_atom": 43, "magnetic_order": "ferrimagnetic", "kind_of_order_is_decided_in_this_method": false}, "notes_on_the_results": {"notes": ["By Löwdin's projections in the DFT code, Ir1's d orbitals hold 8.04 electrons, and dxy + dx²−y² − (dxz + dyz)/2 − dz² is −0.01, with z along the axis of Vzz; Ir2's d orbitals hold 8.08 electrons, and dxy + dx²−y² − (dxz + dyz)/2 − dz² is 0.00, with z along the axis of Vzz. These counts move charge from anions to cations, so they compare only between sites with like neighbours, and to about 0.03 electron. A positive imbalance makes Vzz more positive, but uneven p orbitals, which aren't counted, often outweigh it.", "The gradient at Ir1 and Ir2 is less sure than the known error says.", "At V, Fe, Co and Al, a coarser mesh of k-points may change the gradient by up to a quarter, or by 0.04 × 10²¹ V/m² where it is small.", "At Co the asymmetry comes out as 0.00, and 59Co's coupling and highest NQR line as 0.204 and 0.044 MHz. Only Vzz is given as a value, and it shows only that the gradient is near zero, since in a metal so small a one may be mostly the k-mesh's noise.", "Where the asymmetry is near 1, Vzz's sign and axis say little.", "The remaining notes are on the crystal's structure and ground state.", "The magnetic order is undecided, since the lowest states are too close to rank with confidence."]}, "run_times": {"this_property": ["r²SCAN single point with electric field gradients (8 atoms, 3,872 k-points, spin-polarised): 2.2 min on 16 vCPUs (Intel Xeon).", "r²SCAN single point with electric field gradients on a coarser k-mesh as a check (8 atoms, 1,694 k-points, spin-polarised): 3.8 min on 4 vCPUs (Intel Xeon).", "r²SCAN single point (8 atoms, 864 k-points, spin-polarised): 3.6 min on 4 vCPUs (Intel Xeon).", "Together these used 65 vCPU-minutes."]}}